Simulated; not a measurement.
{"subject": "A step of wet etching: the Si–O bond of Si(OSiH₃)₂(CH₃)–OSiH₃, attacked in water by F⁻, with 3 further water molecules", "context": "The cluster is a free molecule that stands for one site of a low-k organosilicate, with no lattice to hold it. The etchant is met in ammonium fluoride and buffered HF. Clusters and etchants are crossed systematically, so this needn't be a workable etch, and one step's rate isn't a film's etch rate.", "cluster_smiles": "C[Si:1](O[SiH3])(O[SiH3])[O:2][SiH3]", "etchant_smiles": "[F-:3]", "numbered_atoms": "1 is the centre, 2 leaves it, and 3 or an atom like it attacks. Protons on N, O, S and halogens are free to move, so the names are of the starting forms.", "total_charge": -1, "method": {"search": "A learned potential (OrbMol-v2), with a correction for the solvent that we fitted to DFT, searched at random for the complexes, intermediates and saddles, with protons passing directly or by way of the other molecules. It kept only paths on which the named etchant breaks the named bond, though a water may bind the centre too, and which leave the cluster's other bonds whole. So an attack by another of the molecules, on another bond or on a capping group may be faster. Most of that search ran on a quicker network that we taught to copy the potential, which then refined the lowest. All structures are closed shells, so no path by way of radicals, or of the solid's own electrons and holes, was searched.", "structures_and_vibrations": "B3LYP-D4 in PySCF, in a C-PCM continuum of water with SMD's radii (but at least 2 Å for metals), then converged the lowest candidates, followed each saddle downhill to both its ends by relaxations in short steps, and gave the vibrations, by differences of its forces. Its basis is def2-SVP on H to F, and def2-TZVP on heavier atoms without the main groups' f functions, with diffuse functions on N, chalcogens and halogens. Every structure, vibration and energy here is from DFT or beyond. ", "energies": "Final energies are single points by PySCF, in the def2-TZVPD basis with density fitting, in SMD's continuum of water at 25 °C, with SMD18's radii for Br and I and at least 2 Å for each metal. Elements past Kr have def2's scalar-relativistic core potentials, and there is no other relativity, no spin–orbit coupling and no counterpoise correction. The second continuum is C-PCM, with 1.2 times the van der Waals radii (1.32 Å for H, and at least 2.4 Å for metals) and no surface tensions. The values in a vacuum are on the same structures. There most ions with two or more negative charges don't bind their last electrons, which only the basis holds in. CCSD(T) is a composite estimate of its basis limit in a vacuum, with ωB97M-V's solvation energy added: Hartree–Fock in quadruple zeta, MP2's correlation extrapolated from triple and quadruple zeta (both by PySCF), and Psi4's DLPNO-CCSD(T) less its local MP2 in triple zeta, with its normal cut-offs, but for a tight one on pairs and looser ones on triples. The bases are jun-cc-pV(n+d)Z for H, B to F and Al to Cl, cc-pwCVnZ for the d block, and aug-cc-pwCVnZ less its highest diffuse shell for the heavier p block, with core potentials from Cu on. The d block's outer cores and the heavier p block's d shells are correlated, and other cores are frozen. On 14 small reactions of ours, the local approximation was 0.014 eV (0.6% of their mean size) from canonical CCSD(T) on average, and at most 0.04 eV (3%), and bound every complex a little too weakly.", "charges_and_bond_orders": "Charges, Wiberg's bond orders (both in intrinsic atomic orbitals) and frontier levels are ωB97M-V's in SMD. Atoms are numbered by their lines in that point's own structure, and angles are in degrees.", "free_energies": "A free energy adds to each method's energy the zero-point and thermal terms of a rigid rotor and harmonic oscillator, with Grimme's free-rotor entropy for soft modes, at 1 mol/L. Each state is the lowest arrangement that was found for it, with no symmetry number or entropy of conformers, so values are for one bond. Changes of conformer and of hydrogen bonds, the moves of protons away from an intermediate's centre or within the reactants' and products' complexes, and a metal's uptake of water are all taken to be fast.", "barriers_and_rates": "The barrier is the largest rise in free energy along the path, from the separate reactants, their complex, or any intermediate that is reached before that rise's top. B3LYP-D4, with estimated thermal terms, judges which minima off the path are so reached. But where such a minimum seemed deep enough to raise the barrier, and its way in lay within about 30 kJ/mol of that top, ωB97M-V at 25 °C settles it for all methods. Every method's barrier is along the path that is lowest by ωB97M-V, which needn't be its own lowest. Rates are Eyring's, with no tunnelling or recrossing. The continuum is that of pure water at 25 °C at every temperature, which is a rough stand-in for a hot or concentrated bath, and its own entropy is counted in the energy. Bringing molecules together costs a gas's entropy here, so a barrier from the separate reactants probably grows too fast with temperature, by roughly 15 kJ/mol in 100 K, and these rates give no reliable activation energy."}, "known_errors": "These calculations missed their check against measurements, in every method. On 31 measured rates of molecules in water, ωB97M-V's barriers are 13 kJ/mol (17%) off on average, which is over a hundredfold in rate. It orders 49 of 53 clearly different pairs of molecules' rates rightly, but its differences are about as far off as the measured ones are large. Against 19 etch rates of Si, Ge and their compounds, each taken as one site's barrier, it's 27 kJ/mol (30%) off, and orders only 16 of 21 clear pairs rightly, so it doesn't predict selectivities. Its 22 activation energies are 30 kJ/mol (51%) too low on average. No molecule tested an oxidation, fluoride's attack on Si, or any bond of Si or Ge but Si–O, and nothing tested HfO₂, ZrO₂, a low-k film or any III–V compound but AlN. For Si–O bonds, ωB97M-V's barriers are 13 kJ/mol (19%) too high on average for four methylsiloxanes with H₃O⁺ and OH⁻, but 30 (30%) too low against six etch rates of silica. In our own tests, three new searches in place of the one, with an earlier and less thorough way of following them up, moved 102 barriers by 4 kJ/mol (6%) on average, 13 of them by over 10, and by at most 26. Converging and vibrating the structures again in a triple-zeta basis on every atom moved 21 smaller cases' barriers by 1.2 kJ/mol (1.4%) on average, and by at most 4. The forces leave out the grid's response. Adding it, on a finer grid, moved 34 structures' free energies by 0.3 kJ/mol on average (0.4% of a typical barrier), and by at most 3.", "separate_reactants": {"about": "The zero of every level is the cluster alone at 1 mol/L, and the etchant together with its waters at 1 mol/L, each in the continuum.", "cluster": {"centre": "Si2", "centre's_charge": 1.84, "centre's_neighbours": [{"atoms": "Si2–O7", "group": "O(Si), which leaves", "length_ang": 1.637, "bond_order": 0.72, "charge": -1.01, "hydrogen_bonds_accepted": 0}, {"atoms": "Si2–C1", "group": "CH₃", "length_ang": 1.834, "bond_order": 0.82, "charge": -0.93, "angle_from_the_leaving_atom": 111}, {"atoms": "Si2–O3", "group": "O(Si)", "length_ang": 1.637, "bond_order": 0.72, "charge": -1.01, "hydrogen_bonds_accepted": 0, "angle_from_the_leaving_atom": 108}, {"atoms": "Si2–O5", "group": "O(Si)", "length_ang": 1.637, "bond_order": 0.72, "charge": -1.01, "hydrogen_bonds_accepted": 0, "angle_from_the_leaving_atom": 108}], "highest_filled_eV": -10.901, "lowest_empty_eV": 0.839}, "etchant_with_its_waters": {"molecules": "F⁻ + 3 H₂O", "highest_filled_eV": -11.043, "imaginary_modes_counted_as_real_per_cm": ["44i"]}}, "mechanism": "associative: the centre takes a new group, and the bond breaks afterwards", "lowest_path_found": [{"point": "the reactants' complex", "molecules": "Si₄CH₁₂O₃ + F⁻ + 3 H₂O", "free_energy_at_25_C_kJ_per_mol": {"ωB97M-V": 44.5, "PBE0-D3(BJ)": 46.3, "r²SCAN-D4": 40.1, "LC-ωPBE-D3(BJ)": 49.0, "CCSD(T)": 48.8, "ωB97M-V in C-PCM": 49.1}, "energy_without_thermal_terms_by_ωB97M-V_kJ_per_mol": -32.4, "centre": "Si2", "centre's_charge": 1.83, "centre's_neighbours": [{"atoms": "Si2–O7", "group": "O(Si), which leaves", "length_ang": 1.638, "bond_order": 0.72, "charge": -1.0, "hydrogen_bonds_accepted": 1}, {"atoms": "Si2–C1", "group": "CH₃", "length_ang": 1.837, "bond_order": 0.81, "charge": -0.94, "angle_from_the_leaving_atom": 112}, {"atoms": "Si2–O3", "group": "O(Si)", "length_ang": 1.638, "bond_order": 0.72, "charge": -1.0, "hydrogen_bonds_accepted": 1, "angle_from_the_leaving_atom": 107}, {"atoms": "Si2–O5", "group": "O(Si)", "length_ang": 1.638, "bond_order": 0.72, "charge": -1.0, "hydrogen_bonds_accepted": 1, "angle_from_the_leaving_atom": 107}]}, {"point": "saddle 1", "what": "Between the two ends of its descents, Si2–F9 forms.", "unstable_mode_per_cm": "110i", "that_mode_mostly_changes": ["Si2–F9"], "free_energy_at_25_C_kJ_per_mol": {"ωB97M-V": 55.0, "PBE0-D3(BJ)": 67.5, "r²SCAN-D4": 54.0, "LC-ωPBE-D3(BJ)": 67.5, "CCSD(T)": 64.1, "ωB97M-V in C-PCM": 58.0}, "energy_without_thermal_terms_by_ωB97M-V_kJ_per_mol": -23.9, "centre": "Si2", "centre's_charge": 1.79, "centre's_neighbours": [{"atoms": "Si2–O7", "group": "O(Si), which leaves", "length_ang": 1.698, "bond_order": 0.62, "charge": -1.03, "hydrogen_bonds_accepted": 0}, {"atoms": "Si2–C1", "group": "CH₃", "length_ang": 1.853, "bond_order": 0.81, "charge": -0.91, "angle_from_the_leaving_atom": 103}, {"atoms": "Si2–O3", "group": "O(Si)", "length_ang": 1.665, "bond_order": 0.68, "charge": -0.99, "hydrogen_bonds_accepted": 1, "angle_from_the_leaving_atom": 97}, {"atoms": "Si2–O5", "group": "O(Si)", "length_ang": 1.653, "bond_order": 0.71, "charge": -1.0, "hydrogen_bonds_accepted": 0, "angle_from_the_leaving_atom": 97}, {"atoms": "Si2–F9", "group": "F", "length_ang": 2.231, "bond_order": 0.19, "charge": -0.64, "hydrogen_bonds_accepted": 2, "angle_from_the_leaving_atom": 175}]}, {"point": "intermediate 1", "what": "an adduct", "molecules": "Si₄CH₁₂O₃F⁻ + 3 H₂O", "free_energy_at_25_C_kJ_per_mol": {"ωB97M-V": 46.2, "PBE0-D3(BJ)": 55.4, "r²SCAN-D4": 45.6, "LC-ωPBE-D3(BJ)": 57.0, "CCSD(T)": 52.3, "ωB97M-V in C-PCM": 41.6}, "energy_without_thermal_terms_by_ωB97M-V_kJ_per_mol": -33.9, "centre": "Si2", "centre's_charge": 1.8, "centre's_neighbours": [{"atoms": "Si2–O7", "group": "O(Si), which leaves", "length_ang": 1.815, "bond_order": 0.48, "charge": -1.01, "hydrogen_bonds_accepted": 1}, {"atoms": "Si2–C1", "group": "CH₃", "length_ang": 1.872, "bond_order": 0.78, "charge": -0.91, "angle_from_the_leaving_atom": 92}, {"atoms": "Si2–O3", "group": "O(Si)", "length_ang": 1.695, "bond_order": 0.65, "charge": -1.0, "hydrogen_bonds_accepted": 1, "angle_from_the_leaving_atom": 89}, {"atoms": "Si2–O5", "group": "O(Si)", "length_ang": 1.684, "bond_order": 0.66, "charge": -1.0, "hydrogen_bonds_accepted": 0, "angle_from_the_leaving_atom": 89}, {"atoms": "Si2–F9", "group": "F", "length_ang": 1.76, "bond_order": 0.46, "charge": -0.66, "hydrogen_bonds_accepted": 0, "angle_from_the_leaving_atom": 175}], "imaginary_modes_counted_as_real_per_cm": ["10i"]}, {"point": "saddle 2", "what": "Between the two ends of its descents, Si2–O7 breaks.", "unstable_mode_per_cm": "144i", "that_mode_mostly_changes": ["Si2–O7"], "free_energy_at_25_C_kJ_per_mol": {"ωB97M-V": 79.4, "PBE0-D3(BJ)": 86.2, "r²SCAN-D4": 74.7, "LC-ωPBE-D3(BJ)": 90.9, "CCSD(T)": 87.4, "ωB97M-V in C-PCM": 79.6}, "energy_without_thermal_terms_by_ωB97M-V_kJ_per_mol": -0.4, "centre": "Si2", "centre's_charge": 1.84, "centre's_neighbours": [{"atoms": "Si2–O7", "group": "O(Si), which leaves", "length_ang": 2.393, "bond_order": 0.18, "charge": -1.03, "hydrogen_bonds_accepted": 2}, {"atoms": "Si2–C1", "group": "CH₃", "length_ang": 1.851, "bond_order": 0.82, "charge": -0.91, "angle_from_the_leaving_atom": 83}, {"atoms": "Si2–O3", "group": "O(Si)", "length_ang": 1.639, "bond_order": 0.72, "charge": -1.0, "hydrogen_bonds_accepted": 0, "angle_from_the_leaving_atom": 83}, {"atoms": "Si2–O5", "group": "O(Si)", "length_ang": 1.634, "bond_order": 0.72, "charge": -1.0, "hydrogen_bonds_accepted": 0, "angle_from_the_leaving_atom": 80}, {"atoms": "Si2–F9", "group": "F", "length_ang": 1.673, "bond_order": 0.55, "charge": -0.63, "hydrogen_bonds_accepted": 0, "angle_from_the_leaving_atom": 177}]}, {"point": "the products' complex", "molecules": "Si₃CH₉O₂F + SiH₃O⁻ + 3 H₂O", "free_energy_at_25_C_kJ_per_mol": {"ωB97M-V": 62.7, "PBE0-D3(BJ)": 63.2, "r²SCAN-D4": 56.6, "LC-ωPBE-D3(BJ)": 69.6, "CCSD(T)": 64.9, "ωB97M-V in C-PCM": 68.7}, "energy_without_thermal_terms_by_ωB97M-V_kJ_per_mol": -5.3, "centre": "Si2", "centre's_charge": 1.89, "centre's_neighbours": [{"atoms": "Si2–O7", "group": "O(Si), which leaves", "length_ang": 3.999, "bond_order": 0, "charge": -1.04, "hydrogen_bonds_accepted": 3}, {"atoms": "Si2–C1", "group": "CH₃", "length_ang": 1.828, "bond_order": 0.83, "charge": -0.94}, {"atoms": "Si2–O3", "group": "O(Si)", "length_ang": 1.627, "bond_order": 0.74, "charge": -1.01, "hydrogen_bonds_accepted": 1}, {"atoms": "Si2–O5", "group": "O(Si)", "length_ang": 1.626, "bond_order": 0.74, "charge": -1.0, "hydrogen_bonds_accepted": 0}, {"atoms": "Si2–F9", "group": "F", "length_ang": 1.625, "bond_order": 0.62, "charge": -0.58, "hydrogen_bonds_accepted": 0}], "imaginary_modes_counted_as_real_per_cm": ["66i"]}], "barrier": {"at_25_C_kJ_per_mol": {"ωB97M-V": 79.4, "PBE0-D3(BJ)": 86.2, "r²SCAN-D4": 74.7, "LC-ωPBE-D3(BJ)": 90.9, "CCSD(T)": 87.4, "ωB97M-V in C-PCM": 79.6}, "range_over_the_methods_kJ_per_mol": 16.2, "that_range_as_percent_of_ωB97M-V's_barrier": 20, "by_ωB97M-V_it_runs": "from the separate reactants to saddle 2", "its_parts_by_ωB97M-V_kJ_per_mol": {"energy_in_a_vacuum": -72.3, "the_continuum": 71.9, "zero_point_energy": 13.6, "thermal_enthalpy": -5.9, "minus_T_times_entropy": 72.1}, "the_same_rise_by_the_structures'_B3LYP-D4_kJ_per_mol": 96.5}, "rates": [{"celsius": 25, "barrier_by_ωB97M-V_kJ_per_mol": 79.4, "log10_of_the_rate_per_second_with_1_mol_per_L_of_etchant": {"ωB97M-V": -1.1, "PBE0-D3(BJ)": -2.3, "r²SCAN-D4": -0.3, "LC-ωPBE-D3(BJ)": -3.1, "CCSD(T)": -2.5, "ωB97M-V in C-PCM": -1.2}, "log10_of_the_dilute_rate_constant_from_the_separate_reactants_by_ωB97M-V_L_per_mol_s": -1.1}, {"celsius": 80, "barrier_by_ωB97M-V_kJ_per_mol": 91.5, "log10_of_the_rate_per_second_with_1_mol_per_L_of_etchant": {"ωB97M-V": -0.7, "PBE0-D3(BJ)": -1.7, "r²SCAN-D4": 0.0, "LC-ωPBE-D3(BJ)": -2.4, "CCSD(T)": -1.9, "ωB97M-V in C-PCM": -0.7}}], "net_reaction": {"about": "That bond's reaction with the neutral reagent, between separate molecules in the continuum with no explicit water, each at 1 mol/L but for water, which is pure. Against eight measured equilibria, ωB97M-V's net reactions are 28 kJ/mol (109%) too favourable for the four in which HF replaces a borate's OH, and 6 (47%) off on average for the rest. Against the NBS tables (Wagman et al., J. Phys. Chem. Ref. Data 11, Suppl. 2, 1982), ωB97M-V in SMD hydrates a lone HF 14 kJ/mol (43%) too weakly, and a water 4 kJ/mol (16%) too strongly, which by itself makes the side with HF too high.", "smiles": "C[Si](O[SiH3])(O[SiH3])O[SiH3] + F >> C[Si](F)(O[SiH3])O[SiH3] + O[SiH3]", "free_energy_at_25_C_kJ_per_mol": {"ωB97M-V": -31.0, "PBE0-D3(BJ)": -27.9, "r²SCAN-D4": -33.5, "LC-ωPBE-D3(BJ)": -26.1, "CCSD(T)": -29.7, "ωB97M-V in C-PCM": -27.6}, "energy_without_thermal_terms_by_ωB97M-V_kJ_per_mol": -24.2}, "starts_in_the_search": 9473, "series": ["Si(OSiH₃)₂R–OSiH₃, in which what changes is the group R on the centre", "Si–OSiH₃, with OSiH₃ or CH₃ on the centre, in which what changes is the number of CH₃ groups on the centre", "Si(OSiH₃)₂(CH₃)–OSiH₃ with each etchant"], "structures_ang": {"the separate cluster": ["C -0.436 2.514 -1.015", "Si -0.142 0.832 -0.345", "O -1.552 0.116 0.077", "Si -2.288 -0.923 1.121", "O 0.814 0.897 0.982", "Si 1.932 0.108 1.898", "O 0.594 -0.116 -1.459", "Si 0.783 -1.652 -2.021", "H 0.515 2.979 -1.320", "H -0.908 3.155 -0.255", "H -1.099 2.469 -1.893", "H -1.984 -0.538 2.520", "H -1.806 -2.304 0.877", "H -3.748 -0.852 0.884", "H 2.375 1.025 2.972", "H 1.325 -1.108 2.493", "H 3.090 -0.284 1.059", "H -0.543 -2.267 -2.273", "H 1.557 -1.586 -3.281", "H 1.519 -2.465 -1.022"], "the reactants' complex": ["C 0.508 -2.298 -1.648", "Si 0.186 -0.830 -0.592", "O -0.070 -1.247 0.972", "Si -0.986 -2.259 1.913", "O -1.136 0.000 -1.087", "Si -1.785 0.725 -2.429", "O 1.440 0.223 -0.605", "Si 3.071 0.303 -0.323", "F -0.623 2.774 1.941", "O -2.526 1.102 1.319", "O 0.323 2.998 -0.479", "O 1.046 0.922 2.708", "H 0.662 -1.995 -2.696", "H 1.409 -2.833 -1.306", "H -0.344 -2.996 -1.611", "H -2.350 -2.372 1.347", "H -1.036 -1.684 3.274", "H -0.349 -3.596 1.949", "H -2.519 -0.292 -3.219", "H -0.704 1.311 -3.255", "H -2.716 1.777 -1.970", "H 3.440 -0.637 0.761", "H 3.396 1.692 0.064", "H 3.795 -0.059 -1.564", "H -2.156 0.654 0.541", "H -1.817 1.753 1.576", "H 0.700 2.117 -0.634", "H -0.044 2.940 0.446", "H 0.767 0.162 2.171", "H 0.419 1.647 2.436"], "saddle 1": ["C 2.164 0.305 0.127", "Si 0.468 -0.293 0.574", "O -0.755 0.838 0.556", "Si -1.934 1.164 1.668", "O 0.025 -1.846 0.227", "Si -0.235 -2.720 -1.147", "O 0.569 -0.475 2.259", "Si 0.488 -1.725 3.309", "F 0.165 -0.153 -1.632", "O -0.266 3.151 -1.069", "O -2.253 0.609 -2.347", "O 1.210 1.752 -3.041", "H 2.116 1.311 -0.316", "H 2.627 -0.361 -0.617", "H 2.810 0.345 1.016", "H -1.388 1.899 2.833", "H -2.580 -0.087 2.134", "H -2.938 2.014 0.987", "H -0.439 -4.115 -0.665", "H 0.934 -2.742 -2.056", "H -1.466 -2.330 -1.870", "H 0.748 -1.195 4.671", "H 1.507 -2.764 3.004", "H -0.852 -2.367 3.302", "H -0.435 2.352 -0.532", "H 0.285 2.810 -1.806", "H -2.264 1.554 -2.136", "H -1.355 0.309 -2.051", "H 0.882 0.968 -2.520", "H 2.162 1.792 -2.863"], "intermediate 1": ["C 0.911 1.652 0.792", "Si 0.496 -0.173 0.835", "O -1.111 -0.698 0.718", "Si -1.875 -1.564 -0.459", "O 1.705 -1.333 0.996", "Si 2.360 -2.134 2.268", "O 0.653 -0.319 -0.968", "Si 1.783 -1.139 -1.818", "F 0.296 -0.169 2.584", "O -2.809 1.406 1.564", "O -2.480 2.866 -0.799", "O -0.609 1.619 -2.362", "H 1.876 1.798 0.278", "H 0.156 2.195 0.203", "H 0.969 2.113 1.788", "H -2.225 -0.746 -1.644", "H -1.081 -2.740 -0.887", "H -3.140 -2.053 0.146", "H 3.021 -1.217 3.231", "H 3.392 -3.047 1.714", "H 1.355 -2.953 2.991", "H 1.709 -2.613 -1.643", "H 3.171 -0.700 -1.513", "H 1.535 -0.854 -3.259", "H -2.229 0.634 1.407", "H -2.700 1.945 0.748", "H -2.113 3.744 -0.614", "H -0.158 0.894 -1.852", "H -1.062 1.166 -3.089", "H -1.795 2.418 -1.358"], "saddle 2": ["C -2.106 0.566 -1.642", "Si -0.406 -0.166 -1.627", "O 0.871 0.783 -2.017", "Si 2.348 1.306 -1.536", "O -0.079 -1.417 -0.628", "Si 0.424 -2.958 -0.414", "O -0.252 0.982 0.466", "Si -0.513 2.561 0.685", "F -0.458 -1.019 -3.065", "O 1.721 -0.044 1.885", "O 0.036 -1.796 3.248", "O -1.999 -0.508 1.827", "H -2.055 1.664 -1.700", "H -2.674 0.205 -2.513", "H -2.656 0.304 -0.729", "H 3.105 1.687 -2.753", "H 3.076 0.224 -0.827", "H 2.247 2.487 -0.648", "H 1.716 -2.958 0.313", "H -0.589 -3.691 0.383", "H 0.605 -3.646 -1.717", "H -1.871 2.839 1.249", "H 0.467 3.169 1.637", "H -0.423 3.357 -0.576", "H 2.305 -0.522 1.279", "H 0.989 0.337 1.305", "H -0.774 -1.447 2.811", "H 0.740 -1.247 2.832", "H -2.433 -1.093 1.189", "H -1.360 0.041 1.283"], "the products' complex": ["C 1.728 -0.777 -2.067", "Si 1.664 -1.153 -0.280", "O 1.915 0.168 0.637", "Si 2.262 0.724 2.160", "O 0.289 -1.903 0.157", "Si -0.461 -2.897 1.249", "O -1.580 1.177 -0.470", "Si -1.934 0.934 1.082", "F 2.863 -2.184 0.096", "O -1.813 -0.985 -1.990", "O -3.023 2.849 -1.929", "O 0.671 2.495 -0.961", "H 0.929 -0.075 -2.344", "H 2.698 -0.323 -2.325", "H 1.603 -1.700 -2.655", "H 1.864 2.146 2.224", "H 1.528 -0.072 3.169", "H 3.721 0.597 2.391", "H 0.309 -4.159 1.362", "H -0.525 -2.235 2.571", "H -1.820 -3.176 0.741", "H -2.447 -0.446 1.347", "H -2.986 1.870 1.590", "H -0.757 1.113 1.986", "H -1.727 -0.162 -1.423", "H -0.180 1.998 -0.782", "H -1.201 -1.609 -1.572", "H -2.463 3.631 -2.040", "H 1.349 1.930 -0.560", "H -2.478 2.224 -1.363"]}, "run_times": ["search by a learned potential (OrbMol-v2) plus a model of solvation (30 atoms): 923 s on 32 vCPUs (AMD EPYC).", "convergence of saddles, with the descents to their ends, by B3LYP-D4 in C-PCM water, in PySCF, 2 runs (30 atoms): 932 to 1,074 s each on 16 vCPUs (AMD EPYC).", "relaxation of the lowest candidates by B3LYP-D4 in C-PCM water, in PySCF, 3 runs (30 atoms): 409 to 516 s each on 16 vCPUs (AMD EPYC).", "vibrations by B3LYP-D4 in C-PCM water, in PySCF, 5 runs (30 atoms): 727 to 1,198 s each on 32 vCPUs (AMD EPYC).", "search by a learned potential (OrbMol-v2) plus a model of solvation, 3 runs (10 to 20 atoms): 170 to 353 s each on 16 vCPUs (AMD EPYC, Intel Xeon).", "relaxation of the lowest candidates by B3LYP-D4 in C-PCM water, in PySCF (20 atoms): 205 s on 8 vCPUs (AMD EPYC).", "vibrations by B3LYP-D4 in C-PCM water, in PySCF, 2 runs (16 to 20 atoms): 168 to 328 s each on 16 vCPUs (AMD EPYC).", "relaxation of the lowest candidates by B3LYP-D4 in C-PCM water, in PySCF, 4 runs (2 to 16 atoms): 12 to 230 s each on 4 vCPUs (AMD EPYC, Intel Xeon).", "vibrations by B3LYP-D4 in C-PCM water, in PySCF, 3 runs (2 to 10 atoms): 7 to 75 s each on 4 vCPUs (AMD EPYC, Intel Xeon).", "search by a learned potential (OrbMol-v2) plus a model of solvation, 2 runs (2 to 6 atoms): 11 to 18 s each on 4 vCPUs (AMD EPYC).", "def2-TZVPD single points in PySCF, in four functionals in SMD water, and in ωB97M-V also in C-PCM and a vacuum, 5 runs (30 atoms): 573 to 723 s each on 8 vCPUs (AMD EPYC).", "def2-TZVPD single points in PySCF, in four functionals in SMD water, and in ωB97M-V also in C-PCM and a vacuum, 5 runs (2 to 20 atoms): 11 to 327 s each on 4 vCPUs (AMD EPYC, Intel Xeon)."]}